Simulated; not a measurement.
{"title": "Diffusion of Ca through RhAl, by Al vacancies", "series": ["Ca in intermetallic compounds, on a host atom's site", "Guests in RhAl, on the Al site"], "method": "Plane-wave PAW DFT in our DFT code, in a neutral periodic cell of the ideal crystal, of fixed size, at 0 K, with no zero-point energy or spin–orbit coupling. The learned potential PET-OMat-S 1.0 proposed starting structures, and gives none of the values. r²SCAN relaxed them with quicker settings: a 2×2×2 k-mesh, a smearing of 0.2 eV, coarser grids, larger cores for a host's late metals, and plane waves that fade out around 390 eV. r²SCAN's energies are single points at those structures, on a 8×8×8 mesh (interpolated from a coarser one) with that cutoff at 450 eV and a search for lower electronic and magnetic states, and are extrapolated from a smearing of 0.1 eV to none. PBEsol, RPBE and optB86b-vdW gave single points on the coarse mesh, with spin only where r²SCAN has moments and with those structures stretched to each one's own lattice, and take r²SCAN's correction for the mesh.", "search": "The potential found 10 forms and tried 78 paths between them. r²SCAN then made 10 relaxations, screened the saddles that could matter by single points, and made 2 climbing-image elastic bands, from bent starts. No saddle's vibrations were calculated. The search allows one vacancy, within 5.4 Å of the guest, and at most one host atom on a wrong site, so it leaves out clusters of vacancies. This is diffusion through the perfect lattice, while in a real film grain boundaries are often much faster.", "definitions": "The migration barrier is the highest saddle of the lowest path found on which the guest can travel without end, over the defect's lowest form. The pair has to travel as a whole, so the vacancy must also get round the guest, or leave it and come back. A binding energy is positive where the two attract. The activation energies are the highest saddle over the lone guest on its site, with and without the cost of making the vacancy, and hold at low temperature while few guests are paired. But where a vacancy costs less than the binding energy, most guests on these sites are paired in equilibrium, so the one with equilibrium vacancies counts from the pair, and equals the migration barrier. Clusters aren't allowed for. A guest that prefers another sort of site has to pay that difference too. A removed host atom goes to a reservoir at either of two limits. Each is where the host meets that pure element (face-centred cubic Rh; face-centred cubic Al) or, if that comes first, where the other element's vacancies cost nothing. Each method has its own limits, which are named as in r²SCAN. These are outer bounds, which ignore antisites, the host's other compounds and any that the guest would form. A relaxation volume is by how much the defect would swell a free crystal, and directions are on the conventional cell's three axes.", "known_errors": "Against measurements, the main method's activation energies with equilibrium vacancies, taken at a pure element's chemical potential or midway between the two and not at these records' narrower limits, were 51% off on average (2.25 eV, and at worst 101% too high, for Mo in MoSi₂) for 10 cases in TiC, ZrC, NbC, NiAl, MoSi₂, TiSi₂, CoSi₂ and TiN, and 9 were too high. That misses our mark for the values. The other functionals erred alike. The cell's size and the search's limits explain a part. The rest, which wasn't tested, is probably that real samples are off stoichiometry, and diffuse by clusters of defects or along boundaries. So diffusion in a real film may be many decades faster. The barrier wasn't checked apart from the other terms. In tests, a final mesh 1.6 times as dense moved 9 barriers by 0.01 eV on average (0.4% of their size, and 0.03 eV at most), and 21 vacancies' formation energies by 0.03 eV on average (1.4% of their size, and 0.13 eV at most). Cells of twice the size moved 14 barriers by 0.09 eV on average (3.0% of their size, and 0.39 eV at most), and 12 vacancies' formation energies by 0.07 eV on average (2.3% of their size, and 0.29 eV at most). VASP in our DFT code's place moved 7 barriers by 0.01 eV on average (0.3% of their size, and 0.02 eV at most), and 4 vacancies' formation energies by 0.01 eV on average (0.3% of their size, and 0.02 eV at most). The search can miss a lower path or form. Of 53 routes that a test searched again, twice as hard and with other potentials, 4 ended with a saddle or a resting form over 0.1 eV lower, and 2 with one that much higher, by up to 23% of the barrier. Binding energies are less sure in proportion. The denser mesh moved 7 of them by 0.03 eV on average (9% of their size, and 0.06 eV at most), and the larger cells moved 10 by 0.04 eV (10%, and 0.14 eV at most).", "doubts": ["Some of these results are doubtful; see the notes after them."], "host": {"name": "RhAl", "structure": "CsCl type", "space_group": "Pm-3m (221)", "r²SCAN lattice constants, Å": [2.979, 2.979, 2.979], "r²SCAN bulk modulus, GPa": 213, "supercell": "108 sites, at least 12.64 Å from their images", "formation energy, eV per atom": {"r²SCAN": -1.16, "PBEsol": -1.09, "RPBE": -1.06, "optB86b-vdW": -1.07}, "r²SCAN mean Bader charges, e": {"Rh": -2.15, "Al": 2.15}, "r²SCAN chemical potentials, in eV from the pure elements'": {"Rh-rich (where Al vacancies cost nothing)": {"Rh": -0.2, "Al": -2.13}, "Al-rich (where Rh vacancies cost nothing)": {"Rh": -1.98, "Al": -0.34}}}, "values": {"migration barrier, eV": {"r²SCAN": 2.02, "PBEsol": 1.99, "RPBE": 1.78, "optB86b-vdW": 1.84}, "vacancy's formation energy, eV": {"against pure Al": {"r²SCAN": 2.13, "PBEsol": 2.22, "RPBE": 1.89, "optB86b-vdW": 2.02}, "Rh-rich (where Al vacancies cost nothing)": {"r²SCAN": 0.0, "PBEsol": 0.05, "RPBE": 0.0, "optB86b-vdW": 0.0}, "Al-rich (where Rh vacancies cost nothing)": {"r²SCAN": 1.78, "PBEsol": 1.98, "RPBE": 1.59, "optB86b-vdW": 1.73}}, "activation energy with equilibrium vacancies, eV": {"Rh-rich (where Al vacancies cost nothing)": {"r²SCAN": 2.08, "PBEsol": 2.09, "RPBE": 1.83, "optB86b-vdW": 1.89}, "Al-rich (where Rh vacancies cost nothing)": {"r²SCAN": 3.87, "PBEsol": 4.03, "RPBE": 3.42, "optB86b-vdW": 3.62}}, "binding energy of the lowest pair, eV": {"r²SCAN": -0.07, "PBEsol": -0.06, "RPBE": -0.05, "optB86b-vdW": -0.05}, "activation energy at a fixed concentration of vacancies, eV": {"r²SCAN": 2.08, "PBEsol": 2.05, "RPBE": 1.83, "optB86b-vdW": 1.89}, "r²SCAN binding energy of a pair 5.16 Å apart, eV": -0.07, "the path's highest hop that moves the guest": {"in which": "the guest moves 2.64 Å", "its top over the lowest pair, eV": {"r²SCAN": 1.36, "PBEsol": 1.39, "RPBE": 1.23, "optB86b-vdW": 1.36}}, "directions": "That barrier is for travel in all three dimensions.", "agreement": "r²SCAN, PBEsol, RPBE and optB86b-vdW put the migration barrier from 1.78 to 2.02 eV, a spread of 12% of r²SCAN's value."}, "rates": {"about": "Each is log₁₀ of a rate in s⁻¹, as ν exp(−E/kT) with that functional's energy. ν is 6.6 THz, the frequency in a sine-shaped well of the limiting hop's r²SCAN height, length and mass. That leaves out the entropy and the number of equivalent hops, which can add two or more decades, and an error of 0.1 eV is 0.75 decades at 400 °C.", "one pair's passages over the highest saddle": {"100 °C": {"r²SCAN": -14.5, "PBEsol": -14.0, "RPBE": -11.2, "optB86b-vdW": -12.0}, "400 °C": {"r²SCAN": -2.3, "PBEsol": -2.1, "RPBE": -0.5, "optB86b-vdW": -0.9}, "800 °C": {"r²SCAN": 3.3, "PBEsol": 3.5, "RPBE": 4.5, "optB86b-vdW": 4.2}}}, "the lowest form, in r²SCAN": {"form": "The guest is on a site of Al, 0.03 Å from its centre. Empty site: Al (5.1 Å from the guest).", "guest's nearest atoms' distances, Å": {"Rh": [2.68, 2.68, 2.69, 2.69, 2.7, 2.7, 2.7, 2.71], "Al": [2.99, 2.99, 2.99, 3.02, 3.02, 3.02]}, "guest's Bader charge, e": 1.18, "guest's Bader volume, Å³": 9.9, "guest's moment, μB": 0.0, "relaxation volume, Å³": 3.3, "atoms around the guest (x y z from it, Å)": "Rh 1.54 1.57 1.54; Rh 1.54 -1.54 -1.57; Rh -1.57 -1.54 1.54; Rh 1.55 -1.55 1.55; Rh 1.54 1.56 -1.57; Rh -1.57 -1.54 -1.57; Rh -1.57 1.56 1.54; Rh -1.56 1.56 -1.56; Al 2.99 0.00 0.00; Al 0.00 -2.99 0.00; Al 0.00 0.00 2.99; Al -0.02 3.02 -0.01; Al -3.02 0.02 -0.01; Al -0.02 0.01 -3.02"}, "the highest saddle, in r²SCAN": {"on a hop in which": "an atom of Al moves 2.87 Å", "that atom's nearest atoms' distances, Å": {"Rh": [2.3, 2.3, 2.31, 2.31]}, "guest's nearest atoms' distances, Å": {"Rh": [2.65, 2.65, 2.69, 2.69, 2.74, 2.74, 2.74, 2.74], "Al": [3.0, 3.0, 3.03, 3.03, 3.09, 3.18]}, "guest's Bader charge, e": 1.2, "guest's Bader volume, Å³": 10.1, "guest's moment, μB": 0.0, "relaxation volume, Å³": 10.7, "atoms around the guest (x y z from it, Å)": "Rh 1.57 -1.42 -1.59; Rh 1.57 -1.43 1.59; Rh -1.57 -1.32 1.74; Rh -1.57 -1.32 -1.74; Rh -1.54 1.66 1.55; Rh -1.54 1.66 -1.55; Rh 1.55 1.66 1.54; Rh 1.55 1.66 -1.54; Al 3.00 0.10 0.00; Al -3.00 0.06 0.00; Al 0.04 0.13 3.03; Al 0.04 0.13 -3.03; Al 0.00 3.09 0.00; Al -1.48 -2.81 0.00"}, "path": {"about": "Energies here are r²SCAN's with the quicker settings, over form A, which is the lowest with the final ones. These hops can be repeated without end, and each round advances the guest by 1.72 Å along [1 -1 -1] on average.", "forms": {"A": {"energy, eV": 0.0, "form": "The guest is on a site of Al, 0.03 Å from its centre. Empty site: Al (5.1 Å from the guest)."}, "B": {"energy, eV": 0.02, "form": "The guest is on a site of Al, 0.17 Å from its centre. Empty site: Al (2.8 Å from the guest)."}, "C": {"energy, eV": 0.05, "form": "The guest is on a site of Al, 0.02 Å from its centre. Empty site: Al (4.2 Å from the guest)."}}, "hops": [{"from": "B", "to": "C", "in which": "an atom of Al moves 2.87 Å", "top, eV": 2.0}, {"from": "C", "to": "B", "in which": "an atom of Al moves 2.87 Å", "top, eV": 2.0}, {"from": "B", "to": "B", "in which": "the guest moves 2.64 Å", "top, eV": 1.31}]}, "notes_on_the_results": {"doubts": ["A host atom's hop limits the path, and atoms can take wrong sites well under its top. Cycles with two host atoms on wrong sites weren't tried, so the barrier is an upper bound."]}, "run_times": ["r²SCAN relaxation of the perfect supercell, in our DFT code (108 atoms): 87 s on 16 vCPUs (AMD EPYC).", "r²SCAN single points at the full cutoff, on the fine mesh with a search for lower electronic states, and on the coarse mesh, in our DFT code, 7 runs (107 to 108 atoms): 43 to 51 s each on one H100.", "single points in PBEsol, RPBE, optB86b-vdW, in our DFT code, 4 runs (107 to 108 atoms): 9 to 21 s each on one H100.", "relaxations of a reference crystal or molecule in each functional, in our DFT code, 8 runs (1 to 4 atoms): 5 to 19 s each on 8 vCPUs (AMD EPYC, Intel Xeon 6975P-C).", "a search for forms and paths with the learned potential PET-OMat-S 1.0, which only proposes structures (107 atoms): 520 s on 8 vCPUs (Intel Xeon).", "a stretch of the search for the lowest path, which is many r²SCAN relaxations and elastic bands, in our DFT code (107 atoms): 43 s on one H100.", "a search for single sites' forms with the learned potential PET-OMat-S 1.0, which only proposes structures, 2 runs (107 to 108 atoms): 32 to 154 s each on 4 vCPUs (AMD EPYC, Intel Xeon).", "r²SCAN relaxations of one site, in our DFT code, 2 runs (107 to 108 atoms): 44 to 57 s each on 8 vCPUs (AMD EPYC, AMD EPYC 9755)."]}